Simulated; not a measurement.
{"formula": "Rb2SiAs2", "space_group": "Ibam", "property": "lattice thermal conductivity", "of": {"temperature_K": 600}, "method": {"name": "the phonons' Boltzmann equation with three-phonon, four-phonon and isotope scattering, and wave-like tunnelling between branches, on forces from r²SCAN+rVV10", "program": "The DFT code, phono3py 4.13 and FourPhonon 1.3, with our own scripts for the force constants", "known_error": "In our test of r²SCAN near 300 K on 7 crystals with such strongly damped phonons, it was typically a factor of 1.4 from the measured value, and mostly too low."}, "notes": ["The crystal is taken as perfectly ordered, and any mixing of its elements on one kind of site, as in a solid solution, would usually lower the conductivity, and greatly if their masses differ widely.", "The conductivity is a mean over directions, for the perfect lattice as it is at 0 K, whether or not that survives to this temperature.", "The force constants were fitted to the forces in 128 randomly displaced supercells, with Born charges found by perturbation theory with r²SCAN.", "The strongest bonds set the cubic forces' share, which says little of a loosely held atom.", "The carriers' medians are weighted by the heat that each mode carries, and that of the free path needn't be the product of the other two. These medians follow whichever modes still carry the heat, so more scattering can raise them.", "The carriers' speed along a direction is only its part that way, and the figures that name no direction are of the mean.", "Branches are counted from the lowest at each wavevector.", "The phonons' mesh has 990 wavevectors, and a listed mode's share of the heat is that of all its equivalent wavevectors together. The modes nearest Γ also stand for the longer waves that the mesh misses, so their shares, and those of the lowest frequencies, depend on the mesh. The four-phonon rates are sampled at random, so the lifetime and share of a mode that is scattered mostly that way can be far off.", "Tunnelling between branches is in the conductivity, and is left out of the shares of the heat and of the medians.", "Wavevectors q are in the reciprocal axes of the conventional cell. After ≡ comes the shortest equivalent one.", "The remaining notes are on the crystal's structure and ground state.", "The gap in r²SCAN+rVV10 is typically 20 to 30% too narrow, by our tests."], "caution": "Some of these results are doubtful; see the notes after them.", "values": {"conductivity_W_per_m_K": 0.75, "conductivity_by_axis_W_per_m_K": {"a": 0.51, "b": 0.44, "c": 1.3}, "isotopically_pure_conductivity_W_per_m_K": 0.76, "conductivity_in_100_nm_grains_W_per_m_K": 0.66, "conductivity_by_axis_within_one_100_nm_grain_W_per_m_K": {"a": 0.44, "b": 0.4, "c": 1.1}, "frequency_below_which_heat_is_carried_in_100_nm_grains_cm-1": {"50%": 37, "90%": 183}, "percent_of_heat_by_the_lowest_three_branches_in_100_nm_grains": 65, "lattice_thermal_diffusivity_mm2_per_s": 0.58, "isochoric_heat_capacity_MJ_per_m3_K": 1.29, "heat_carriers": {"median_free_path_nm": 8.3, "median_speed_km_per_s": 2.1, "median_lifetime_ps": 3.7, "percent_of_heat_capacity_that_carries_half_the_heat": 1.4}, "heat_carriers_along_the_best_direction": {"median_speed_km_per_s": 2.3, "median_lifetime_ps": 3.4, "percent_of_heat_capacity_that_carries_half_the_heat": 0.99}, "heat_carriers_along_the_worst_direction": {"median_speed_km_per_s": 1.3, "median_lifetime_ps": 2.9, "percent_of_heat_capacity_that_carries_half_the_heat": 0.45}, "frequency_below_which_heat_is_carried_cm-1": {"50%": 33, "90%": 175}, "percent_of_heat_by_frequency_cm-1": {"0 to 50": 69, "50 to 100": 11, "100 to 150": 6, "150 to 200": 6, "200 to 250": 1, "250 to 300": 0, "300 to 350": 1, "350 to 400": 5, "over 400": 1}, "percent_of_heat_by_branch": {"1": 19, "2": 27, "3": 24, "4": 2, "5": 0, "6": 1, "7 to 30": 27}, "modes_that_carry_the_most_heat": [{"branch": 3, "at": "q = (0, 1/5, 1/11)", "equivalent_wavevectors": 4, "frequency_cm-1": 22, "speed_km_per_s": 4.2, "lifetime_ps": 14, "percent_of_heat": 3.3}, {"branch": 3, "at": "q = (0, 0, 1/11)", "equivalent_wavevectors": 2, "frequency_cm-1": 22, "speed_km_per_s": 4.5, "lifetime_ps": 16, "percent_of_heat": 2.3}, {"branch": 3, "at": "q = (1/9, 1/5, 1/11)", "equivalent_wavevectors": 8, "frequency_cm-1": 26, "speed_km_per_s": 3.4, "lifetime_ps": 8.0, "percent_of_heat": 2.2}, {"branch": 3, "at": "q = (1/9, 0, 1/11)", "equivalent_wavevectors": 4, "frequency_cm-1": 25, "speed_km_per_s": 3.9, "lifetime_ps": 11, "percent_of_heat": 2.2}, {"branch": 2, "at": "q = (0, 2/5, 1/11)", "equivalent_wavevectors": 4, "frequency_cm-1": 22, "speed_km_per_s": 4.1, "lifetime_ps": 9.8, "percent_of_heat": 1.7}, {"branch": 2, "at": "q = (1/9, 2/5, 1/11)", "equivalent_wavevectors": 8, "frequency_cm-1": 25, "speed_km_per_s": 3.3, "lifetime_ps": 7.1, "percent_of_heat": 1.6}, {"branch": 2, "at": "q = (0, 3/5, 1/11)", "equivalent_wavevectors": 4, "frequency_cm-1": 23, "speed_km_per_s": 4.0, "lifetime_ps": 8.4, "percent_of_heat": 1.3}, {"branch": 2, "at": "q = (0, 1/5, 0)", "equivalent_wavevectors": 2, "frequency_cm-1": 7, "speed_km_per_s": 1.3, "lifetime_ps": 86, "percent_of_heat": 1.2}], "heat_capacity_weighted_anharmonic_linewidth_percent_of_frequency": 5.9, "cubic_forces_at_classical_thermal_displacements_percent_of_harmonic": 30, "four_phonon_percent_of_heat_carrying_phonons_scattering": 16, "tunnelling_percent_of_conductivity": 16}, "structure": {"cell": {"a": 7.221, "b": 13.758, "c": 6.374}, "sites": [["Rb", "8j", 0.1618, 0.3549, 0], ["Si", "4a", 0, 0, 0.25], ["As", "8j", 0.162, 0.0966, 0]], "relaxed_in": "r²SCAN+rVV10", "starting_structure": "a calculated one from the Materials Project"}, "ground_state": {"method": "r²SCAN+rVV10", "program": "dft", "energy_above_hull_meV_per_atom": 0, "magnetic_order": "none"}, "notes_on_the_results": {"notes": ["The conductivity would be 19% higher without four-phonon scattering, and 1% lower in the relaxation-time approximation.", "Our own correction for the longest sound waves, which phono3py's mesh samples poorly, gives 8% of the conductivity.", "The grains' walls are taken to scatter every phonon. The conductivity in grains includes 0.12 W/(m K) of tunnelling, which was calculated again with the walls' scattering added to the modes' widths. The values by axis within one grain include tunnelling.", "Tunnelling isn't calculated again for the mean values without four-phonon scattering and with one isotope of each element, but is held at 0.12 W/(m K).", "By the fitted force constants, the lowest optical mode at Γ is 58 cm⁻¹, moving the atoms mostly along c, with 99% of its kinetic energy on Rb; and the lowest mode of the waves that double the cell, at the zone-boundary point q = (0, 0, 1) ≡ (0, 1, 0), is 11 cm⁻¹, moving the atoms mostly along c, with 46% of its kinetic energy on As and 45% on Rb. Under 40 cm⁻¹ the fit can be off by tens of cm⁻¹, and can hide a weak instability. A mode can be low because its atoms are heavy, so these shares needn't show which atom is held most loosely.", "At 600 K its phonons are strongly damped. Heat then also shifts their frequencies, which is left out, and can change the value by a third or more.", "In its harmonic spectrum, by frozen waves, a mode at Γ or on the zone's boundary is too soft, beside the calculation's noise, to be sure of its frequency or that it's real."]}, "run_times": {"this_property": ["Drawing of randomly displaced supercells: 1 s on 4 vCPUs (AMD EPYC).", "r²SCAN+rVV10 single point, 120 runs: from 6 s (40 atoms, 4 k-points) to 21 s (50 atoms, 12 k-points) on 16 vCPUs (AMD EPYC), summing to 23 min.", "r²SCAN+rVV10 single point, 12 runs (30 atoms, 6 k-points): 18 to 19 s each on 4 vCPUs (AMD EPYC), summing to 3.7 min.", "r²SCAN DFPT permittivity and Born charges with their ground state (10 atoms, 48 k-points, further k-points of its own for the field's response): 40 s on 16 vCPUs (AMD EPYC).", "phono3py and FourPhonon, phonon Boltzmann transport with three-phonon scattering and randomly sampled four-phonon processes, after a fit of force constants to given forces (10 atoms, 990 three-phonon q-points): 3.7 min on 16 vCPUs (AMD EPYC).", "Together these used 7.6 vCPU-hours."]}}